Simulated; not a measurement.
{"formula": "Hf2InC", "space_group": "P6_3/mmc", "property": "sound speeds, the Debye temperature, and rough estimates of the thermal conductivity", "method": {"name": "Christoffel's equation for sound, starting from the crystal as relaxed in vdW-DF-cx", "program": "VASP 6.6.1", "run_in": "vdW-DF-cx", "by_quantity": ["Debye temperature, longitudinal speed of sound, transverse speed of sound: vdW-DF-cx, from the elastic constants"], "in_general": "The elastic constants, from strained cells in the ground state's own method, give the speeds and the Debye temperature. Cahill's model gives the conductivity of a glass, and Slack's formula a rough one for the crystal, with no scattering calculated and the anharmonicity guessed from Poisson's ratio. In our test on 51 measured crystals, with r²SCAN's elastic constants, Slack's was typically off by a factor of 2.6, either way. The ground state's own program gives the stresses. Our own scripts fit the elastic constants to them, and apply the published formulas."}, "structure": {"cell": {"a": 3.296, "c": 14.706}, "sites": [["Hf", "4f", "1/3", "2/3", 0.5828], ["In", "2c", "1/3", "2/3", 0.25], ["C", "2a", 0, 0, 0]], "relaxed_in": "vdW-DF-cx", "starting_structure": "a calculated one from the Materials Project"}, "values": {"longitudinal_sound_speed_of_a_polycrystal_in_km/s": 4.86, "shear_sound_speed_of_a_polycrystal_in_km/s": 2.92, "Debye_mean_of_the_sound_speeds_in_km/s": 3.23, "highest_sound_speed_in_any_direction_in_km/s": 5.02, "lowest_sound_speed_in_any_direction_in_km/s": 2.77, "acoustic_impedance_of_a_polycrystal_in_MRayl": 56.4, "Debye_temperature_from_the_elastic_constants_in_K": 372, "least_lattice_thermal_conductivity_at_300_K_by_Cahill's_model_in_W/(m_K)": 0.81, "lattice_thermal_conductivity_at_300_K_by_Slack's_formula_in_W/(m_K)": null}, "notes_on_the_results": {"notes": ["Sound, from the elastic constants by VASP's vdW-DF-cx: in a polycrystal 4.86 km/s lengthwise and 2.92 in shear, from a bulk modulus of 141 GPa, a shear modulus of 99.3 GPa and a density of 11.62 g/cm³. Its acoustic impedance is 56.4 MRayl.", "The three waves' speeds in km/s are 5.02, 3.08 and 2.77 along a; 4.73, 2.77 and 2.77 along c. Over all directions they range from 2.77 to 5.02.", "Debye temperature: 372 K, from a mean speed of 3.23 km/s, which is over the single crystal's directions and weights the slowest waves most.", "Cahill's model gives 0.81 W/(m K) at 300 K for the conductivity that its lattice would have as a glass, which is roughly the least that it could have.", "In vdW-DF-cx it is a metal, whose electrons carry and scatter heat, so Slack's estimate is left out."]}, "run_times": {"this_calculation": ["The learned potential PET-OMat, finite-difference Hessian to precondition DFT's relaxation, 4 runs (8 atoms): 9 to 10 s each on 4 vCPUs (AMD EPYC), summing to 39 s.", "VASP, vdW-DF-cx relaxation in a fixed cell for the elastic constants, 4 runs (8 atoms, 2,205 k-points, 3 steps): 7.3 to 40 min each on 16 vCPUs, summing to 91 min.", "Together these used 24 vCPU-hours."]}}